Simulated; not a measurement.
{"formula": "CuInO2", "space_group": "R-3m", "property": "point defect", "of": {"defect": "C on O's site"}, "method": {"name": "HSE06 supercell at one k-point, with the atoms held where r²SCAN left them after a search in PBEsol, and corrected for its size", "program": "VASP 6.6.1, with our DFT code for the band gap and the permittivities, and pydefect 0.10.1 for the correction", "known_error": "Only two deep acceptors' levels were checked, which were 0.06 and 0.13 eV deeper than measured."}, "notes": ["Charges from 0 to −2 were calculated, in a supercell of 64 atoms whose images lie 9.6 Å apart. There, at one mean-value k-point, away from Γ, VASP relaxed seven defect structures with PBEsol, and then, with r²SCAN, the best at each charge that the defect held. A relaxation stops, often at its first step in the second functional, once it is predicted to gain under 4 meV more in the first or 8 meV in the second, and that gain is counted. One that runs out of steps may have up to 50 meV left. The size correction (after Kumagai and Oba) uses a static permittivity of 6.7 to 9.0 by axis.", "Each charge's spin was chosen in PBEsol, at a k-point that splits degenerate levels, so a higher one may be the true one. Only the nearest neighbours are listed, so longer bonds may be left out.", "The remaining notes are on the crystal's structure and ground state.", "r²SCAN binds monovalent Cu in oxides too weakly against divalent Cu and the metal, by about 0.1 eV for each Cu atom in our test against measurement. So it makes Cu₂O unstable against CuO and Cu, though the real one is stable.", "r²SCAN puts Cu's and Ag's filled d levels too high, so such a compound's gap is typically 0.8 to 1.5 eV too narrow, and can close."], "values": {"host_band_gap_eV": 1.69, "stable_charges": [0, -1], "further_charges_may_be_stable": true, "transition_levels": [{"charges": "0/-1", "above_valence_band_eV": 1.03, "below_conduction_band_eV": 0.66}]}, "structure": {"cell": {"a": 3.307, "c": 17.318}, "sites": [["Cu", "3a", 0, 0, 0], ["In", "3b", 0, 0, 0.5], ["O", "6c", 0, 0, 0.1056]], "relaxed_in": "r²SCAN", "starting_structure": "a measured one from the Crystallography Open Database"}, "ground_state": {"method": "r²SCAN", "program": "our DFT code", "energy_above_hull_meV_per_atom": 21, "magnetic_order": "none"}, "notes_on_the_results": {"notes": ["VASP then ran HSE06 on four of the defect's structures and on the perfect cell, with the atoms held. Those are the states that were stable in r²SCAN or might become so, and the hybrid hasn't tested any other charge. The valence-band top is the perfect cell's highest level, moved by r²SCAN's step from its k-point to the true top, and the gap of 1.7 eV is HSE06's by our DFT code.", "As the Fermi level rises through the gap, the defect's charge goes from 0 to −1. (0/−1) lies 1.03 eV above the valence-band top and 0.66 eV below the conduction-band bottom. No positive state was found to be stable in the gap.", "Counting from the valence-band top, the study from r²SCAN's energies, in the same gap, has (0/−1) at 1.25 eV.", "At a charge of −1, with one unpaired electron and 54% of the atoms' spin on one C and one Cu, it has 1 Cu at 1.78 Å and 3 In at 2.16 to 2.22 Å, where O had 1 Cu at 1.83 Å and 3 In at 2.18 Å. At a charge of 0, with two unpaired electrons and 55% of the atoms' spin on one C and one Cu, it has 1 Cu at 1.76 Å and 3 In at 2.27 Å, where O had 1 Cu at 1.83 Å and 3 In at 2.18 Å.", "No run was made at a positive charge, since the search stops where PBEsol shows no level of the defect's own for more holes, so such a state isn't ruled out."]}, "run_times": {"this_property": ["Our DFT code, r²SCAN single point (4 atoms, 196 k-points): 5 s on 4 vCPUs (AMD EPYC).", "Our DFT code, HSE06 single point with band energies (4 atoms, 256 k-points, bands at 2 k-points): 20 s on 16 vCPUs (AMD EPYC).", "Our DFT code, r²SCAN single point with band energies (4 atoms, 432 k-points, bands at 4 k-points): 5 s on 4 vCPUs (AMD EPYC).", "Our DFT code, r²SCAN DFPT Γ-point phonons, permittivity and Born charges with their ground state (4 atoms, 500 k-points, further k-points of its own for the field's response): 23 s on 16 vCPUs (AMD EPYC).", "pydefect, finite-size charge corrections, 13 runs: 2 to 4 s each on 4 vCPUs (AMD EPYC), summing to 31 s.", "Its runs, timed or not, include those on the perfect crystal, and the semilocal search for the defect's structures."]}}